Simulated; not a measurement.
{"formula": "Ca2Ni3CuSn4", "space_group": "P-4m2", "property": "Mössbauer parameters", "of": {"nucleus": "119Sn"}, "method": {"name": "r²SCAN", "program": "dft", "known_error": "In our tests its isomer shifts missed 27 measured ones by 0.12 mm/s on average, and its splittings were typically a quarter off, and too large for tin(II)."}, "notes": ["The parameters are for atoms at rest. Velocities are for the γ ray of 23.87 keV. The splitting has the sign of eQVzz, for the excited level's tabulated quadrupole moment Q of −132 mb (Stone, IAEA, INDC(NDS)-0833, 2021). A site's number counts its element's sites in the structure's order.", "The isomer shift is against CaSnO₃ or SnO₂, from the density at the nucleus by a straight line that is fitted to the measured shifts of 27 sites. How well it ranks similar crystals hasn't been tested.", "Spin–orbit coupling is left out, which can move the gradients at and beside Sn. In our tests it moved some heavy elements' by next to nothing, and Bi's in Bi₂Se₃ by over half.", "Where the asymmetry is near 1, the signs and Vzz's axis say little."], "values": {"sites": {"Sn1": {"isomer_shift_mm_per_s": 1.73, "quadrupole_splitting_mm_per_s": 0.82, "Vzz_1e21_V_per_m2": -9.87, "asymmetry": 0, "Vzz_axis": "along c"}, "Sn2": {"isomer_shift_mm_per_s": 1.73, "quadrupole_splitting_mm_per_s": 0.89, "Vzz_1e21_V_per_m2": -10.7, "asymmetry": 0, "Vzz_axis": "along c"}, "Sn3": {"isomer_shift_mm_per_s": 1.79, "quadrupole_splitting_mm_per_s": 0.19, "Vzz_1e21_V_per_m2": -2.04, "asymmetry": 0.84, "Vzz_axis": "at right angles to c"}}, "mean_isomer_shift_mm_per_s": 1.76}, "structure": {"cell": {"a": 4.404, "c": 10.28}, "sites": [["Ca", "2g", 0, 0.5, 0.2425], ["Ni", "1a", 0, 0, 0], ["Ni", "2g", 0, 0.5, 0.6278], ["Cu", "1b", 0.5, 0.5, 0], ["Sn", "1c", 0.5, 0.5, 0.5], ["Sn", "1d", 0, 0, 0.5], ["Sn", "2g", 0, 0.5, 0.8714]], "relaxed_in": "r²SCAN", "starting_structure": "a calculated one from the Alexandria database"}, "ground_state": {"method": "r²SCAN", "program": "dft", "energy_above_hull_meV_per_atom": 31, "magnetic_order": "none"}, "notes_on_the_results": {"notes": ["By Löwdin's projections, Sn1's valence shell holds 1.42 s and 2.96 p electrons, of which the p orbital along the axis of Vzz holds 1.14 electrons, and the two across it 0.91 each on average; Sn2's valence shell holds 1.42 s and 2.97 p electrons, of which the p orbital along the axis of Vzz holds 1.15 electrons, and the two across it 0.91 each on average; Sn3's valence shell holds 1.49 s and 3.25 p electrons, of which the p orbital along the axis of Vzz holds 1.09 electrons, and the two across it 1.08 each on average. These counts move charge from anions to cations, so they compare only between sites with like neighbours, and to about 0.03 electron. In our tests such counts followed large changes of a gradient, but not always those of about 10%. In a few test crystals an s electron was worth about +3.6 mm/s of shift, and a p electron −0.4."]}, "run_times": {"this_property": ["r²SCAN single point with electric field gradients, 2 runs (10 atoms): 23 s (968 k-points) and 38 s (1,960 k-points) on 16 vCPUs (AMD EPYC).", "r²SCAN single point (10 atoms, 432 k-points): 59 s on 4 vCPUs (AMD EPYC).", "Together these used 20 vCPU-minutes."]}}